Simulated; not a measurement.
{"formula": "Hf3NbRu4", "space_group": "Pmmm", "property": "relaxed structure and formation energy", "method": {"name": "r²SCAN", "program": "dft", "known_error": "On alloys and other crystals with few anions or none in our tests, it missed measured formation enthalpies by 0.05 eV per atom and volumes by 1.5% on average. Its competing phases and elements may have used any of our builds. Put on one zero, their energies agreed within 0.13 meV per atom in nine of ten, but about one magnetic run in fifty ended in another state."}, "notes": ["A learned potential took the relaxation's first steps, and DFT finished it. No distortion of lower symmetry was looked for, except any that an order of spins or orbitals brings, so the crystal may be unstable against one.", "The values with spin–orbit coupling rest on a further run, with no atom moved. All the others leave it out.", "The hull is built from a list of measured and predicted phases of these elements, in the same method. Most of those were relaxed by a learned potential and then loosely by DFT, which in a few left the potential's cell as it was.", "In our tests the cohesive energies of 22 transition metals missed by 0.4 eV per atom on average, and a compound carries its elements' errors in proportion.", "The states at the Fermi level are averaged over about 0.1 eV.", "A label such as Hf1 counts that element's sites, in the structure's order.", "The formation energy is relative to hcp Hf, bcc Nb and hcp Ru.", "Our list of phases has no other structure of this formula, so none was compared."], "structure": {"cell": {"a": 3.21, "b": 4.544, "c": 9.079}, "sites": [["Hf", "1a", 0, 0, 0], ["Hf", "2r", 0, 0.5, 0.2524], ["Nb", "1c", 0, 0, 0.5], ["Ru", "1f", 0.5, 0.5, 0], ["Ru", "1h", 0.5, 0.5, 0.5], ["Ru", "2s", 0.5, 0, 0.254]], "relaxed_in": "r²SCAN", "before_relaxation": {"source": "a calculated one from the Alexandria database", "space_group": "Pmmm", "cell": {"a": 3.219, "b": 4.562, "c": 9.134}, "sites": [["Hf", "1a", 0, 0, 0], ["Hf", "2r", 0, 0.5, 0.2527], ["Nb", "1c", 0, 0, 0.5], ["Ru", "1f", 0.5, 0.5, 0], ["Ru", "1h", 0.5, 0.5, 0.5], ["Ru", "2s", 0.5, 0, 0.2528]]}}, "values": {"formation_energy_eV_per_atom": -0.698, "energy_above_hull_meV_per_atom": 28, "cohesive_energy_eV_per_atom": 7.04, "band_gap_eV": 0.0, "states_at_fermi_level_per_eV_per_atom": 0.47, "unenhanced_sommerfeld_coefficient_mJ_per_K2_per_mol_of_atoms": 1.1, "density_g_per_cm3": 12.95, "volume_Å3_per_atom": 16.56, "magnetic_order": "none", "formation_energy_with_spin_orbit_eV_per_atom": -0.706, "band_gap_with_spin_orbit_eV": 0.0, "states_at_fermi_level_with_spin_orbit_per_eV_per_atom": 0.46, "dimensions_of_bonding": 3, "is_polar": false, "nearest_neighbours_Å": {"Nb–Ru": 2.75, "Hf–Ru": 2.76}, "neighbours": {"Hf1": "8 Ru (4 at 2.78 and 4 at 2.81 Å) and 6 Hf (2 at 3.21 and 4 at 3.23 Å)", "Hf2": "8 Ru (2 at 2.76, 4 at 2.78 and 2 at 2.80 Å), 2 Nb at 3.20 Å and 4 Hf (2 at 3.21 and 2 at 3.23 Å)", "Nb": "8 Ru (4 at 2.75 and 4 at 2.78 Å), 4 Hf at 3.20 Å and 2 Nb at 3.21 Å", "Ru1": "8 Hf (4 at 2.78 and 4 at 2.80 Å) and 6 Ru (2 at 3.21 and 4 at 3.24 Å)", "Ru2": "4 Hf at 2.76 Å, 4 Nb at 2.78 Å and 6 Ru (4 at 3.19 and 2 at 3.21 Å)", "Ru3": "2 Nb at 2.75 Å, 6 Hf (4 at 2.78 and 2 at 2.81 Å) and 6 Ru (2 at 3.19, 2 at 3.21 and 2 at 3.24 Å)"}, "lowest_mixture_of_other_formulas": [{"formula": "HfRu", "space_group": "Pm-3m", "share_of_atoms": 0.75, "formation_energy_eV_per_atom": -0.864, "structure_is_from": "the Materials Project"}, {"formula": "NbRu", "space_group": "Immm", "share_of_atoms": 0.25, "formation_energy_eV_per_atom": -0.309, "structure_is_by_analogy": true}], "energy_above_that_mixture_meV_per_atom": 28}, "notes_on_the_results": {"notes": ["No lower state came from starting with parallel or opposed spins."]}, "run_times": {"relaxation_and_ground_state": ["The learned potential PET-MAD, first guess at the structure, which DFT may not use (8 atoms): 9 s on 4 vCPUs (Intel Xeon).", "r²SCAN single point, 11 runs (8 atoms): from 13 s (240 k-points, light settings) to 35 s (240 k-points, spin-polarised, light settings) on 4 vCPUs (AMD EPYC), summing to 3.9 min.", "r²SCAN single point, 4 runs (16 atoms, spin-polarised, light settings): from 15 s (120 k-points) to 26 s (112 k-points) on 16 vCPUs (AMD EPYC), summing to 73 s.", "r²SCAN relaxation, 2 runs (8 atoms): 11 s (288 k-points, 5 steps) and 16 s (640 k-points, 4 steps) on 16 vCPUs (AMD EPYC).", "r²SCAN single point with band energies (8 atoms, 324 k-points, bands at 294 k-points): 11 s on 16 vCPUs (AMD EPYC).", "r²SCAN single point with density of states (8 atoms, 180 k-points, 1,440-point k-mesh for the density of states): 13 s on 16 vCPUs (AMD EPYC).", "r²SCAN+SOC single point with density of states (8 atoms, 180 k-points, 1,440-point k-mesh for the density of states): 45 s on 16 vCPUs (AMD EPYC).", "Together these used 61 vCPU-minutes."]}}